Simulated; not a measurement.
{"formula": "Sr2Pt3Zn4Al", "space_group": "P-4m2", "property": "plasma frequency and Fermi velocity", "method": {"name": "r²SCAN", "program": "The DFT code and BoltzTraP2 26.3.1", "known_error": "In our tests on 28 metals, its plasma frequencies missed the measured ones by 13% in the median and were mostly too high, most of all in the magnets Fe and FeSn, at 1.7 and 2.6 times the measured."}, "notes": ["BoltzTraP2 interpolated the bands from 105 irreducible k-points. The sums over the Fermi surface are at 300 K, without spin–orbit coupling. The plasma frequency is Drude's, unscreened. All electrons are taken to have one mean free path λ, which isn't calculated. Correlations that make electrons heavier are left out."], "structure": {"cell": {"a": 4.15, "c": 11.343}, "sites": [["Sr", "2g", 0, 0.5, 0.2567], ["Pt", "1a", 0, 0, 0], ["Pt", "2g", 0, 0.5, 0.6342], ["Zn", "1c", 0.5, 0.5, 0.5], ["Zn", "1d", 0, 0, 0.5], ["Zn", "2g", 0, 0.5, 0.861], ["Al", "1b", 0.5, 0.5, 0]], "relaxed_in": "r²SCAN", "starting_structure": "a calculated one from the Alexandria database"}, "values": {"plasma_frequency_eV": 4.33, "rms_fermi_velocity_1e5_m_per_s": 6.04, "resistivity_times_mean_free_path_1e-16_ohm_m2": 16.7, "lowest_plasma_frequency_eV": 3.23, "highest_plasma_frequency_eV": 4.79, "resistivity_times_mean_free_path_along_best_axis_1e-16_ohm_m2": 13.3, "resistivity_times_mean_free_path_along_worst_axis_1e-16_ohm_m2": 33.5}, "ground_state": {"method": "r²SCAN", "program": "dft", "energy_above_hull_meV_per_atom": 84, "magnetic_order": "none"}, "notes_on_the_results": {"notes": ["The plasma frequency is 4.79 eV in the ab plane and 3.23 along c, with a root mean square of 4.33. On their own k-mesh, these sums have 0.38 states per eV and atom at the Fermi level.", "The resistivity times λ is 13.3 × 10⁻¹⁶ Ω m² in the ab plane and 33.5 along c, with a harmonic mean of 16.7."]}, "run_times": {"this_property": ["r²SCAN single point with band energies (10 atoms, 256 k-points, bands at 50 k-points): 51 s on 4 vCPUs (Intel Xeon).", "r²SCAN single point with band energies, 2 runs (10 atoms, 256 k-points): 22 s (bands at 105 k-points) and 27 s (bands at 320 k-points) on 16 vCPUs.", "BoltzTraP2, band interpolation and Boltzmann transport, 2 runs (10 atoms, 10 bands): 6 s (50 irreducible k-points) and 6 s (105 irreducible k-points) on 4 vCPUs (Intel Xeon).", "Together these used 17 vCPU-minutes."]}}